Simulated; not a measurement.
{"formula": "Rb2GeS3", "space_group": "C2/m", "property": "point defect", "of": {"defect": "P on S's site", "site": ["S", "4g", 0, 0.2552, 0]}, "method": {"name": "r²SCAN+rVV10 supercell at one k-point, searched from several starting structures in PBEsol, corrected for its size, and set against HSE06's band edges", "program": "VASP 6.6.1, with our DFT code for the band edges and the permittivity, and pydefect 0.10.1 for the correction", "known_error": "Twenty-four acceptors' levels were 0.26 eV from measured ones on average, and mostly too deep; formation energies were 0.5 eV off for Schottky and Frenkel pairs, nearly all in halides, and a like calculation of neutral oxygen vacancies was 0.8 eV off."}, "notes": ["The remaining notes are on the crystal's structure and ground state.", "The gap in r²SCAN+rVV10 is typically 20 to 30% too narrow, by our tests."], "caution": "Some of these results are doubtful; see the notes after them.", "values": {"host_band_gap_eV": 3.39, "stable_charges": [1, 0, -1], "transition_levels": [{"charges": "+1/0", "above_valence_band_eV": 1.23, "below_conduction_band_eV": 2.16}, {"charges": "0/-1", "above_valence_band_eV": 1.75, "below_conduction_band_eV": 1.65}], "formation_energy_with_fermi_level_at_valence_band_top_eV": {"+1": -0.01, "0": 1.23, "-1": 2.97}, "formation_energy_with_fermi_level_in_mid_gap_eV": 1.23, "growth_for_these_energies": {"favours_the_defect": "most", "chemical_potentials_from_elements_at_0_K_eV": {"P": -0.03, "S": -1.01}, "in_equilibrium_with": ["solid GeP from the Materials Project", "solid Rb₃GeS₃ (structure by analogy)", "solid Rb₃PS₄ from the Materials Project"]}, "unpaired_electrons": {"+1": 0, "0": 1, "-1": 0}, "capture_of_a_carrier": {"charge_before": -1, "captures": "hole", "zero_phonon_line_eV": 1.75, "relaxation_energy_eV": 0.61, "mean_phonon_energy_meV": 28, "huang_rhys_factor": 21.9, "classical_barrier_to_nonradiative_capture_eV": 0.52, "emission_peak_if_radiative_eV": 1.13, "emission_width_at_300_K_eV": 0.44}}, "structure": {"cell": {"a": 13.328, "b": 6.864, "c": 9.581, "beta": 124.89}, "sites": [["Rb", "4i", 0.082, 0, 0.3626], ["Rb", "4i", 0.3059, 0, 0.1844], ["Ge", "4i", 0.3804, 0, 0.8144], ["S", "4g", 0, 0.2552, 0], ["S", "4i", 0.2035, 0, 0.7739], ["S", "4i", 0.3873, 0, 0.5949]], "relaxed_in": "r²SCAN+rVV10", "starting_structure": "a measured one from the Crystallography Open Database"}, "ground_state": {"method": "r²SCAN+rVV10", "program": "our DFT code", "energy_above_hull_meV_per_atom": 0, "magnetic_order": "none"}, "notes_on_the_results": {"notes": ["Charges from +1 to −1 were calculated, in a supercell of 48 atoms whose images lie 11.8 Å apart. There, at one mean-value k-point, away from Γ, VASP relaxed eleven defect structures with PBEsol, and then, with r²SCAN+rVV10, the best at each charge that the defect held. A relaxation stops, often at its first step in the second functional, once it is predicted to gain under 4 meV more in the first or 8 meV in the second, and that gain is counted. One that runs out of steps may have up to 50 meV left. The size correction (after Kumagai and Oba) uses a static permittivity of 6.2 to 7.6 by axis. Of three sites it is on the one that is lowest at a charge of −1, by 0.79 and 0.81 eV in PBEsol. Its other charges were started only there, and on another site its levels may differ.", "Aligned by the mean electrostatic potential, HSE06's valence-band top lies 0.43 eV below r²SCAN+rVV10's, and its conduction-band bottom 0.33 eV above r²SCAN+rVV10's, whose gap is 2.64 eV with the supercell's settings. Unless it is said below, a deep level stays put while those edges move, so its depth changes by that edge's shift.", "At a charge of −1, it has 2 Ge at 2.29 Å, where S had 2 Ge at 2.30 Å. At a charge of 0, with one unpaired electron and 66% of the atoms' spin on one P, it has 2 Ge at 2.33 Å, where S had 2 Ge at 2.30 Å. At a charge of +1, it has 1 S at 2.22 Å and 2 Ge at 2.27 to 2.42 Å, where S had 2 Ge at 2.30 Å, and lies 0.8 Å off the site, and 2 S atoms have moved 0.6 to 0.7 Å towards the defect's site.", "At a charge of −1 the defect can capture a hole from the valence-band top, which frees 1.75 eV. The atoms then move, by 4.3 amu^½ Å in mass-weighted distance, and give 0.61 eV to phonons, so the emission peaks at 1.13 eV. Of that relaxation, 0.25 eV is the correction for the cell's size, mostly for the ions' polarisation beyond it. The motion and its forces are only those within the cell. By the forces that set off that motion, the phonons' mean energy is 28 meV, and so the Huang–Rhys factor is 22. That makes the band 0.31 eV wide at half its height in the cold, and 0.44 eV at 300 K. The two states' parabolas cross 0.52 eV up, which is the classical barrier to capture without light. Any error in HSE06's gap passes into these energies. Stiff modes rule the phonons' mean energy, so the Huang–Rhys factor is a lower bound. The hole is taken from its band's edge, though by this method it first traps itself in this crystal, by 0.33 eV, which would lower the zero-phonon line by as much. In our tests in GaN, this method's emission peaks were 0.15 to 0.9 eV too low.", "With the Fermi level less than 0.42 eV below the conduction-band bottom its energy is below zero, so it would form until it had pushed the Fermi level back.", "Only the nearest neighbours are listed, so longer bonds may be left out. HSE06 often makes so wide a gap too narrow, by a few tenths of an eV or, in the widest, by over 2 eV, so levels may lie further from one edge or both than is given, and one just inside the true gap may be missed. The edges' error also passes into the formation energies of charged states, and of those with a shallow or localised carrier.", "The remaining notes are on the crystal's structure and ground state.", "Learned potentials relaxed some other structures of this formula and put them higher, and DFT didn't calculate them, so one may still be lower."]}, "run_times": {"this_property": ["Our DFT code, r²SCAN single point, 2 runs (12 atoms): 7 s (30 k-points) and 13 s (108 k-points) on 4 vCPUs (AMD EPYC).", "Our DFT code, r²SCAN single point with band energies (12 atoms, 30 k-points, bands at 69 k-points): 7 s on 16 vCPUs (AMD EPYC).", "Our DFT code, r²SCAN single point with band energies (12 atoms, 30 k-points, bands at 11 k-points): 9 s on 4 vCPUs (AMD EPYC).", "Our DFT code, HSE06 single point with band energies (12 atoms, 30 k-points, bands at 2 k-points): 1.7 min on 16 vCPUs (Intel Xeon).", "Our DFT code, r²SCAN single point with band energies (12 atoms, 60 k-points, bands at 4 k-points): 12 s on 4 vCPUs (Intel Xeon).", "Our DFT code, r²SCAN DFPT Γ-point phonons, permittivity and Born charges with their ground state (12 atoms, 45 k-points, further k-points of its own for the field's response): 37 s on 16 vCPUs (Intel Xeon).", "pydefect, finite-size charge corrections, 11 runs: 2 to 3 s each on 4 vCPUs, summing to 23 s.", "Its runs, timed or not, include those on the perfect crystal, and any on an element, but not those behind its hull of competing phases."]}}